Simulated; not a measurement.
{"formula": "EuB6", "space_group": "Pm-3m", "property": "relaxed structure and ground state", "method": {"name": "BEEF-vdW", "program": "VASP 6.6.1", "in_general": "The crystal is relaxed with density functional theory in VASP, a plane-wave PAW code, using BEEF-vdW, a nonlocal van der Waals functional that was trained on molecules, solids and surfaces, with spin. DFT starts from a learned potential's guess (PET-MAD or PET-OMat) where that lies near the starting structure, and from the starting structure too where the guess goes far. A few collinear magnetic orders are tried wherever a moment survives, and the relaxation keeps the starting symmetry unless such an order lowers it. All this is at 0 K, for perfectly ordered crystals, without zero-point energy, spin–orbit coupling or a Hubbard U. VASP gives the energies, forces and stresses, and our own optimiser moves the atoms and the cell, with the stress corrected for the finite cutoff."}, "notes": ["Eu's 4f electrons are in the valence. Functionals often place such levels poorly, and we haven't tested BEEF-vdW on them."], "caution": "Some of these results are doubtful; see the notes after them.", "structure": {"cell": {"a": 4.166}, "sites": [["Eu", "1a", 0, 0, 0], ["B", "6f", 0.2012, 0.5, 0.5]], "relaxed_in": "BEEF-vdW", "starting_structure": "a measured one from the Crystallography Open Database", "before_relaxation": {"space_group": "Pm-3m", "cell": {"a": 4.19}, "sites": [["Eu", "1a", 0, 0, 0], ["B", "6f", 0.2043, 0.5, 0.5]]}}, "values": {"volume_Å3_per_atom": 10.33, "density_g_per_cm3": 4.98, "formation_energy_eV_per_atom": -0.476, "band_gap_eV": 0.0, "magnetic_order": "ferromagnetic", "net_spin_moment_μB_per_formula_unit": 6.89, "largest_atomic_spin_moment_μB": 6.74}, "measured": ["Measured at an unlisted temperature: a = 4.190 Å (Tarascon et al., Solid State Communications, 1981; COD 1008905). The relaxed volume is 1.7% smaller. In the measured cell, the relaxed fractional coordinates put every atom within 0.02 Å of its measured place."], "notes_on_the_results": {"notes": ["Relaxed EuB₆: space group Pm-3m, 7 atoms in the primitive cell, 10.33 Å³ per atom, 4.98 g/cm³", "Neighbours: Eu has 24 B at 3.06 Å. B has 5 B (1 at 1.68 and 4 at 1.76 Å) and 4 Eu at 3.06 Å.", "Formation energy: −0.476 eV per atom, from distorted bcc Eu (space group Cmme, antiferromagnetic in BEEF-vdW) and α-rhombohedral B (space group R-3m).", "Magnetism: undecided, since the lowest states are too close to rank with confidence. One has opposed spins and no net moment, and the results here are for another, which is ferromagnetic, with a net moment of 6.89 μB per formula unit (μ₀M = 1.111 T). The moments within atomic spheres, whose radii are about 0.4 of each atom's shortest bond and so grow with it, are Eu 6.74 μB.", "This is the lowest state found from four collinear starts. On the structure relaxed from parallel spins, rougher runs with fewer k-points give the states these energies in meV per Eu, by the share of Eu–Eu pairs that are opposed: parallel, 0; 1/3 at 4.17 Å, +3.3; 2/3 at 4.17 Å, +4.0; all at 4.17 Å, +8.4. With the full k-points, and relaxed only where that promised a gain, the best other state lies 3.7 meV per Eu higher.", "Band gap (BEEF-vdW): none, as the valence and conduction bands overlap, by at least 0.67 eV. The density of states at the Fermi level, averaged over about 0.1 eV, is 0.23 per eV per atom. Its spin polarisation is 84%, in favour of the majority spin."]}, "run_times": {"this_calculation": ["VASP, BEEF-vdW single point, 9 runs (spin-polarised): from 18 s (7 atoms, 54 k-points, light settings) to 3.0 min (14 atoms, 432 k-points) on 16 vCPUs, summing to 11 min.", "The learned potential PET-OMat, finite-difference Hessian to precondition DFT's relaxation (7 atoms): 11 s on 4 vCPUs (AMD EPYC).", "VASP, BEEF-vdW relaxation (7 atoms, 256 k-points, spin-polarised, 3 steps): 92 s on 16 vCPUs (AMD EPYC).", "VASP, BEEF-vdW single point with band energies (7 atoms, 864 k-points, bands at 325 k-points, spin-polarised): 2.5 min on 16 vCPUs (AMD EPYC).", "Together these used 3.9 vCPU-hours."]}}